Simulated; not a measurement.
{"formula": "Y3Fe6Al2", "space_group": "Im-3m", "property": "plasma frequency and Fermi velocity", "method": {"name": "r²SCAN", "program": "The DFT code and BoltzTraP2 26.3.1", "known_error": "In our tests on 28 metals, its plasma frequencies missed the measured ones by 13% in the median and were mostly too high, most of all in the magnets Fe and FeSn, at 1.7 and 2.6 times the measured."}, "notes": ["BoltzTraP2 interpolated the bands from 161 irreducible k-points. The sums over the Fermi surface are at 300 K, without spin–orbit coupling. The plasma frequency is Drude's, unscreened. All electrons are taken to have one mean free path λ, which isn't calculated. Correlations that make electrons heavier are left out.", "These are the figures of the magnetic order that is given, and can change much with that order.", "The remaining notes are on the crystal's structure and ground state.", "r²SCAN puts the magnetic metals Cr, Fe and Co too low in energy beside many of their compounds, so one that has been made can seem unstable, most of all where that element is among its competing phases.", "r²SCAN can give a metal moments that are too large, or that the real one lacks, and can choose the wrong order."], "structure": {"cell": {"a": 9.072}, "sites": [["Y", "12e", 0.2767, 0, 0], ["Fe", "24h", 0, 0.3406, 0.3406], ["Al", "8c", 0.25, 0.25, 0.25]], "relaxed_in": "r²SCAN", "starting_structure": "a guess, made by putting other elements into another crystal's structure, and relaxing or resizing it with learned potentials"}, "values": {"plasma_frequency_eV": 2.01, "rms_fermi_velocity_1e5_m_per_s": 2.06, "resistivity_times_mean_free_path_1e-16_ohm_m2": 33.0, "spin_polarisation_of_current_percent": 56}, "ground_state": {"method": "r²SCAN", "program": "dft", "energy_above_hull_meV_per_atom": 78, "magnetic_order": "ferromagnetic"}, "notes_on_the_results": {"notes": ["The mean plasma frequency is 1.77 eV for the majority spin and 0.94 eV for the minority spin, which add in squares. In these sums the two spins have 0.12 and 0.49 states per eV and atom, with root-mean-square velocities of 4.05 and 1.09 × 10⁵ m/s. With one relaxation time, the current's spin polarisation is 56%, in favour of the majority spin."]}, "run_times": {"this_property": ["r²SCAN single point with band energies, 10 runs (22 atoms, 7×7×7 k-mesh, spin-polarised): from 31 s (bands at 16 k-points) to 1.9 min (bands at 160 k-points) on 16 vCPUs (Intel Xeon), summing to 12 min.", "BoltzTraP2, band interpolation and Boltzmann transport, 4 runs (22 atoms): from 7 s (28 bands, 16 irreducible k-points) to 10 s (29 bands, 161 irreducible k-points) on 4 vCPUs (AMD EPYC), summing to 33 s.", "Together these used 3.2 vCPU-hours."]}}